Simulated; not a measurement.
{"subject": "2H-WSe₂ with Re on 3.12% of the W sites (5.0×10²⁰ cm⁻³)", "series": ["Dopants on 3.12% of the W sites of 2H-WSe₂ (5.0×10²⁰ cm⁻³)", "Re on W in 2H-WSe₂"], "host": {"name": "2H-WSe₂", "space_group": "P6_3/mmc", "conventional_vectors_ang": {"a": [3.3, 0.0, 0.0], "b": [-1.65, 2.858, 0.0], "c": [0.0, 0.0, 13.151]}, "about": "Its lattice was relaxed beforehand in our DFT code, with r²SCAN+rVV10. It's the bulk layered crystal, and not a monolayer. Where the cell has several layers, only one holds a dopant.", "conduction_edge_at": "0.54 of the way from Γ to K", "valence_edge_at": "Γ"}, "cell": {"about": "One neutral dopant in a periodic cell with the undoped lattice, so the dopants form an ordered array, all of them substitutional, with no pairs, clusters or compensating defects. It doesn't show whether so much can be dissolved, or how much of it would be active in a real sample. In particular, one neutral dopant can't form a negative DX centre by taking another's electron.", "formula": "W31Se64Re", "nearest_dopants_apart_ang": 13.2, "vectors_ang": [[0.0, 0.0, 13.151], [13.2, 0.0, 0.0], [6.6, 11.432, 0.0]]}, "structure": {"method": "r²SCAN+rVV10 in VASP 6.6.1 (our patched build), on a k-mesh of 3×3×3, through Γ, with our own optimiser. PBEsol first relaxed 6 starts with no symmetry in a cell of 72 atoms: the dopant on its site, with its neighbours moved out or in, with a bond broken in either of two ways, and shaken. r²SCAN+rVV10 then relaxed the lowest few there, each with the symmetry that it nearly had, and the best once more with no symmetry and a bond stretched. The lowest, and up to three others that might be lower at this concentration, were then relaxed in this cell. A form with less symmetry is taken only if it's lower by about 0.03 eV. In r²SCAN+rVV10, a dopant whose valence differs from the replaced atom's began with a moment, and unless one is given lost it, or was lower without it. A hybrid's own relaxation, which wasn't run, might trap a carrier that this leaves free.", "site": "W site, beside 6 Se", "point_group": "mm2", "keeps_the_site's_symmetry": false, "dopant's_move_ang": 0.16, "bonds_ang": ["Se 2.482", "Se 2.482", "Se 2.536", "Se 2.536", "Se 2.536", "Se 2.536"], "moment_bohr_magnetons": 0.99, "the_replaced_atom's_bonds_ang": ["Se 2.533", "Se 2.533", "Se 2.533", "Se 2.533", "Se 2.533", "Se 2.533"], "atoms_near_the_dopant_ang": ["Re 0.000 0.000 0.000", "Se 0.000 1.803 1.707", "Se 0.000 1.803 -1.707", "Se -1.600 -1.110 1.624", "Se -1.600 -1.110 -1.624", "Se 1.600 -1.110 1.624", "Se 1.600 -1.110 -1.624", "W 1.629 2.710 0.000", "W -1.629 2.710 0.000", "W 3.293 -0.157 0.000", "W -3.293 -0.157 0.000", "W -1.651 -3.083 0.000", "W 1.651 -3.083 0.000", "Se 3.290 1.746 1.667", "Se 3.290 1.746 -1.667", "Se -3.290 1.746 1.667", "Se -3.290 1.746 -1.667"], "other_forms": [{"energy_over_it_eV": 0.06, "site": "W site, beside 6 Se", "point_group": "-6m2", "keeps_the_site's_symmetry": true, "dopant's_move_ang": 0.0, "bonds_ang": ["Se 2.515", "Se 2.515", "Se 2.515", "Se 2.515", "Se 2.515", "Se 2.515"]}], "notes": ["Another site or form lies close, and the other methods might prefer it."]}, "lattice_strain": {"method": "r²SCAN+rVV10 in VASP 6.6.1 (our patched build): the doped cell's stress, less the undoped cell's and corrected for the plane waves' cutoff and the forces left on its atoms, over the host's stiffness. This is the strain that would free the cell, to first order, averaged over the dopant's orientations. It includes the free carriers' own effect. The bands below are at the undoped lattice, and the gap's further change is the undoped host's under this strain, in r²SCAN+rVV10.", "known_error": "Against measured lattices, for 17 dopants in Si, Ge, diamond, GaAs, GaSb and two oxides, the median error in the strain over the dopants' density was 0.25 Å³, or 9%, with every sign right, which passed our check. In those oxides, Nb's in SrTiO₃ was 1% too large, and Sn's in In₂O₃ 37% too small. It has no layered host.", "mean_linear_strain_percent": -0.004, "by_axis_percent": {"across c": 0.009, "along c": -0.031}, "linear_strain_over_the_dopants'_density_ang3": -0.08, "gap's_further_change_eV": -0.002}, "bands": {"method": "Each method is a self-consistent run in VASP 6.6.1 (our patched build) on the structure above, with a Gaussian smearing of 0.08 eV and no spin–orbit coupling. Our own script unfolds its orbitals by projecting them on the host's Bloch states. A doped cell's band edge is where most of the weight of the host's edge state has gone, so the dopant's own states may lie in the gap beyond it. Where the dopant splits degenerate states, an edge or valley is the mean of those that fold onto one k-point of the cell. Changes are from the same cell with no dopant, and an edge's own shift is against the mean potential at the cores of the host's atoms beyond the dopant's neighbours. A share on an atom is that of the weight within all the atoms' spheres. Carriers count as free where over half of their orbital (or 35%, if that gives a whole number of them) lies on the host's few states nearest the edge, or nearly all on its nearest dozen, and the edge itself holds some. Two filled orbitals that share one such state evenly count as one. The plane waves reach 330 eV, with the PAW files Re_pv, Se_GW and W_sv. The array folds host states near the conduction edge onto each other, and the dopant's self-consistent potential mixes them. The scattering potential is the root-mean-square matrix element between those that first become nearly level, about 0.02 eV from the edge and 1.10 Å⁻¹ apart, times the cell's volume. Where a second band is nearly level at the same wavevector, the mean includes the element with it too, which may be zero by symmetry. In the Born approximation the rate of scattering between them goes as its square. It isn't a mobility, and says nothing of scattering between other states. It's left out where the dopant mixes them strongly with further levels. Levels are from the doped cell's valence edge, and their ranges are over the k-points that were run. The dopant's own are the states with over a quarter of their weight on it, within the energies that were looked at. For these levels, an edge that isn't well defined is taken as the undoped cell's, aligned by the potential at the cores, or, in a cell with no free carriers or partly filled band, as its lowest empty level, if that is higher.", "known_error": "Which of a dopant's carriers are bound, and its own levels, weren't checked against measurements, and one dopant in a cell can't be a mixture of charge states. Mo on 6.25% of In₂O₃'s In sites has no free electrons here in HSE06, though measured Mo-doped films have 2 to 5×10²⁰ cm⁻³. In our tests on F in ZnO and Al in Si, a cutoff of 620 eV with finer grids moved the meta-GGAs' change of gap, Fermi level and mass by at most 1%. For Al in 54 atoms of Si, a finer k-mesh moved HSE06's by 3%, 1% and under 1%. The array's shape matters. For 147 dopants in two shapes of cell, scaled to one concentration, r²SCAN's change of gap differed by a median of 0.012 eV (28% of it), and for one in ten by over 0.04 eV, or more than its own size. ", "r²SCAN, a meta-GGA": {"k_mesh": "3×3×3, through Γ", "spin": "It was started with a moment, and the array's moments are all parallel. An edge's level is the two spins' mean.", "outcome": "It gives no free carriers.", "moment_bohr_magnetons": {"cell": 0.99, "in_the_dopant's_sphere": 0.44, "in_its_neighbours'": 0.07}, "undoped_gap_eV": 1.136, "conduction_edge": {"note": "It isn't well defined, since the dopant spreads its weight over levels that lie well apart.", "split_in_the_majority_spin_between": [{"shift_eV": -0.382, "weight_percent": 19}, {"shift_eV": 0.012, "weight_percent": 46}, {"shift_eV": 0.11, "weight_percent": 33}]}, "valence_edge": {"shift_eV": -0.023, "weight_kept_percent": 98, "on_the_dopant_percent": 2.5, "minority_spin_over_majority_eV": 0.025}, "gap_between_the_cell's_filled_and_empty_bands_at_the_k_points_run_eV": 0.173, "next_valleys": [{"band": "conduction", "at": "0.25 of the way from K to H", "from_the_edge_when_undoped_eV": 0.255, "change_eV": null}, {"band": "valence", "at": "K", "from_the_edge_when_undoped_eV": 0.225, "change_eV": -0.013}], "conduction_band_at_the_level_that_one_electron_for_each_dopant_would_reach": {"slope_over_the_undoped_band's": 0.92, "with_only_the_seven_nearest_put_down_to_the_array": 0.89, "with_the_array's_own_slowing": 0.86, "weight_kept_percent": 75, "on_the_dopant_percent": 10.0, "mostly_in_its_shell": "d", "on_the_replaced_atom_when_undoped_percent": 2.4}, "impurity_bands_in_the_gap": [{"spin": "majority", "mean_eV": 0.85, "range_eV": [0.78, 0.92], "filled_percent": 99, "on_the_dopant_percent": 31, "on_its_neighbours_percent": 13, "can_hold_electrons": 1}], "dopant's_own_levels": [{"shell": "d", "lies": "in the gap", "spin": "majority", "mean_eV": 0.85, "range_eV": [0.78, 0.92], "filled_percent": 99, "on_the_dopant_percent": 31}], "energies_looked_at_eV": [-1.2, 2.6]}, "TASK, a meta-GGA made for band gaps": {"k_mesh": "3×3×3, through Γ", "spin": "It was started with a moment, and the array's moments are all parallel. An edge's level is the two spins' mean.", "outcome": "It gives no free carriers.", "moment_bohr_magnetons": {"cell": 1.0, "in_the_dopant's_sphere": 0.53, "in_its_neighbours'": 0.04}, "undoped_gap_eV": 1.395, "gap_change_eV": 0.0, "conduction_edge": {"shift_eV": -0.023, "weight_kept_percent": 67, "on_the_dopant_percent": 8.8, "split_in_the_minority_spin_between": [{"shift_eV": -0.1, "weight_percent": 56}, {"shift_eV": 0.033, "weight_percent": 11}, {"shift_eV": 0.096, "weight_percent": 27}], "minority_spin_over_majority_eV": -0.111}, "valence_edge": {"shift_eV": -0.023, "weight_kept_percent": 98, "on_the_dopant_percent": 2.6, "minority_spin_over_majority_eV": 0.029}, "gap_between_the_cell's_filled_and_empty_bands_at_the_k_points_run_eV": 0.323, "next_valleys": [{"band": "conduction", "at": "0.25 of the way from K to H", "from_the_edge_when_undoped_eV": 0.096, "change_eV": 0.013}, {"band": "valence", "at": "K", "from_the_edge_when_undoped_eV": 0.222, "change_eV": -0.014}], "impurity_bands_in_the_gap": [{"spin": "majority", "mean_eV": 0.93, "range_eV": [0.86, 0.99], "filled_percent": 100, "on_the_dopant_percent": 33, "on_its_neighbours_percent": 13, "can_hold_electrons": 1}], "dopant's_own_levels": [{"shell": "d", "lies": "in the gap", "spin": "majority", "mean_eV": 0.93, "range_eV": [0.86, 0.99], "filled_percent": 100, "on_the_dopant_percent": 33}], "energies_looked_at_eV": [-1.2, 2.7], "notes": ["The cell's own gap is narrower than that between these edges, since other states lie between them."]}, "LAK, a meta-GGA made for gaps and bonding": {"k_mesh": "3×3×3, through Γ", "spin": "It was started with a moment, and the array's moments are all parallel. An edge's level is the two spins' mean.", "outcome": "It gives no free carriers.", "moment_bohr_magnetons": {"cell": 1.0, "in_the_dopant's_sphere": 0.57, "in_its_neighbours'": 0.06}, "undoped_gap_eV": 1.201, "gap_change_eV": 0.027, "conduction_edge": {"shift_eV": 0.003, "weight_kept_percent": 85, "on_the_dopant_percent": 6.1, "split_in_the_majority_spin_between": [{"shift_eV": -0.539, "weight_percent": 13}, {"shift_eV": 0.008, "weight_percent": 49}, {"shift_eV": 0.092, "weight_percent": 36}], "minority_spin_over_majority_eV": -0.08}, "valence_edge": {"shift_eV": -0.023, "weight_kept_percent": 98, "on_the_dopant_percent": 2.6, "minority_spin_over_majority_eV": 0.037}, "gap_between_the_cell's_filled_and_empty_bands_at_the_k_points_run_eV": 0.377, "next_valleys": [{"band": "conduction", "at": "0.25 of the way from K to H", "from_the_edge_when_undoped_eV": 0.263, "change_eV": -0.013}, {"band": "valence", "at": "K", "from_the_edge_when_undoped_eV": 0.223, "change_eV": -0.013}], "conduction_band_at_the_level_that_one_electron_for_each_dopant_would_reach": {"slope_over_the_undoped_band's": 0.94, "with_only_the_seven_nearest_put_down_to_the_array": 0.92, "with_the_array's_own_slowing": 0.9, "weight_kept_percent": 84, "on_the_dopant_percent": 7.6, "mostly_in_its_shell": "d", "on_the_replaced_atom_when_undoped_percent": 2.4}, "scattering_potential_for_electrons_eV_ang3": 28.0, "impurity_bands_in_the_gap": [{"spin": "majority", "mean_eV": 0.74, "range_eV": [0.68, 0.8], "filled_percent": 100, "on_the_dopant_percent": 30, "on_its_neighbours_percent": 14, "can_hold_electrons": 1}], "dopant's_own_levels": [{"shell": "d", "lies": "in the gap", "spin": "majority", "mean_eV": 0.74, "range_eV": [0.68, 0.8], "filled_percent": 100, "on_the_dopant_percent": 30}], "energies_looked_at_eV": [-1.2, 2.7], "notes": ["The cell's own gap is narrower than that between these edges, since other states lie between them."]}, "no_result": {"HSE06": "It wasn't run in this cell."}, "agreement": "The methods agree on the number of free carriers. At the undoped lattice the gap changes by no more than 0.01 eV in TASK, and widens in LAK."}, "run_times": ["PBEsol relaxation of a doped cell in VASP, 6 runs (72 atoms): 837 to 1,358 s each on 16 vCPUs (AMD EPYC).", "r²SCAN+rVV10 relaxation of a doped cell in VASP, 7 runs (72 to 96 atoms): 655 to 10,757 s each on 32 vCPUs (AMD EPYC, Intel Xeon).", "r²SCAN bands of the doped cell in VASP (96 atoms): 3,011 s on 32 vCPUs (Intel Xeon).", "r²SCAN bands of the undoped cell in VASP (96 atoms): 849 s on 32 vCPUs (AMD EPYC).", "TASK bands of the doped cell in VASP (96 atoms): 2,317 s on 32 vCPUs (AMD EPYC).", "TASK bands of the undoped cell in VASP (96 atoms): 1,771 s on 32 vCPUs (AMD EPYC).", "LAK bands of the doped cell in VASP (96 atoms): 1,958 s on 32 vCPUs (AMD EPYC).", "LAK bands of the undoped cell in VASP (96 atoms): 900 s on 32 vCPUs (AMD EPYC).", "r²SCAN+rVV10 stress of the doped cell in VASP (96 atoms): 5,748 s on 32 vCPUs (Intel Xeon).", "r²SCAN+rVV10 stress of the undoped cell in VASP (96 atoms): 841 s on 32 vCPUs (AMD EPYC)."]}